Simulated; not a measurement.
{"formula": "CaIr2Zn3", "space_group": "Cmcm", "property": "Mössbauer parameters", "of": {"nucleus": "193Ir"}, "method": {"name": "r²SCAN", "program": "dft", "known_error": "These runs use's own PAW data, which differ from the ground state's."}, "notes": ["Spin–orbit coupling is left out, which can move the gradients at and beside Ir. In our tests it moved some heavy elements' by next to nothing, and Bi's in Bi₂Se₃ by over half."], "values": {"sites": {"Ir": {"isomer_shift_mm_per_s": 0.02, "quadrupole_splitting_mm_per_s": -5.95, "Vzz_1e21_V_per_m2": -38.1, "asymmetry": 0.27, "Vzz_axis": "along c"}}}, "structure": {"cell": {"a": 9.252, "b": 8.12, "c": 5.663}, "sites": [["Ca", "4c", 0, 0.1433, 0.25], ["Ir", "8e", 0.2748, 0, 0], ["Zn", "4c", 0, 0.524, 0.25], ["Zn", "8g", 0.1955, 0.7624, 0.25]], "relaxed_in": "r²SCAN", "starting_structure": "a calculated one from the Open Quantum Materials Database"}, "ground_state": {"method": "r²SCAN", "program": "dft", "energy_above_hull_meV_per_atom": 44, "magnetic_order": "none"}, "notes_on_the_results": {"notes": ["The parameters are for atoms at rest. Velocities are for the γ ray of 73 keV. The splitting has the sign of eQVzz, for the ground level's tabulated quadrupole moment Q of +751 mb (Stone, IAEA, INDC(NDS)-0833, 2021).", "By Löwdin's projections in the DFT code, Ir's d orbitals hold 8.50 electrons, and dxy + dx²−y² − (dxz + dyz)/2 − dz² is +0.17, with z along the axis of Vzz. These counts move charge from anions to cations, so they compare only between sites with like neighbours, and to about 0.03 electron. A positive imbalance makes Vzz more positive, but uneven p orbitals, which aren't counted, often outweigh it.", "The isomer shift is against Ir metal, from the density at the nucleus by a straight line that is fitted to the measured shifts of 7 sites. So few sites make the known error itself unsure, and five of them are complex ions, which we calculated in salts of our own choice.", "The remaining notes are on the crystal's structure and ground state.", "The crystal lies 44 meV per atom above another structure of this formula, one built by analogy with a form of CaNi₂Zn₃, in space group P6/mmm."]}, "run_times": {"this_property": ["r²SCAN single point with electric field gradients (12 atoms, 896 k-points): 66 s on 4 vCPUs (Intel Xeon).", "r²SCAN single point with electric field gradients on a coarser k-mesh as a check (12 atoms, 420 k-points): 20 s on 4 vCPUs (Intel Xeon).", "r²SCAN single point (12 atoms, 420 k-points): 14 s on 16 vCPUs (AMD EPYC).", "Together these used 9.5 vCPU-minutes."]}}